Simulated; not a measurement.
{"material": "A free film of wurtzite (P6₃mc) GaN with (10-10) faces, 6 layers of cations thick, in a 2×1 cell, at its crystal's own lattice, with 5 × (H2O taken up) on each face of the cell", "series": ["A free film of a compound in the phase wurtzite (P6₃mc) with (10-10) faces, 6 layers of cations thick, in a 2×1 cell, at its crystal's own lattice, with 5 × (H2O taken up) on each face of the cell. What changes is the compound.", "A free film of wurtzite (P6₃mc) GaN with (10-10) faces, 6 layers of cations thick, in a 2×1 cell, at its crystal's own lattice, with n × (H2O taken up) on each face of the cell. What changes is the number n.", "A free film of wurtzite (P6₃mc) GaN with (10-10) faces, 6 layers of cations thick, in a 2×1 cell, at its crystal's own lattice, with both faces ended alike. What changes is the ending."], "method": "Plane-wave PAW DFT in VASP 6.6.1, with static nuclei and a 600 eV cutoff, on a neutral periodic film of Ga24N24H20O10 with 14 Å of vacuum and a dipole correction. It was cut from the crystal's r²SCAN+rVV10 structure (indexed on a cell of 3.185, 3.185 and 5.188 Å at 90.0°, 90.0° and 120.0°), with a face of 6.369 × 5.188 Å at 90.0°. Energies are on a 3×2 k-mesh that is shifted off Γ. Levels are on a 3×4 one with Γ, which can miss a band's edge, and so are HSE06's energies, as differences from r²SCAN+rVV10's. One-shot HSE06 is HSE06's energy and levels on r²SCAN+rVV10's orbitals, without self-consistency. There is no vibrational energy, substrate or electrode. The learned potential PET-MAD, with an electrostatic term of ours, relaxed 1425 arrangements of a face on 2 cuts of the crystal, with the inside held, and then 64 whole films. With its steps, r²SCAN+rVV10 relaxed 8 structures, and this is the lowest that keeps the phase. The others ended +0.00, +0.80, +0.80, +0.95, +0.96, +0.96 and +1.07 eV from it. No larger cell was searched, and no other phase unless the film fell into it. Its cations were cut only as they can be in the face's smallest cell. Every atom was free, with no symmetry. The other functionals' values are single points on that structure and on its crystal's. By our own marks, a film keeps its phase if at most a twentieth of its middle layers' bonds break, as few are new, and as vectors they lie within 0.28 Å of the crystal's on average. A bond that moves by over 1.2 Å counts as broken.", "known_errors": ["r²SCAN+rVV10's adsorption energies of water, with no vibrations, against 10 heats measured on oxides' powders: 39% off on average (our mark is 25%), and 10 are too large in size; the changes between them are 59% off (mark 50%), and 26 of 33 go the right way. This missed our marks.", "r²SCAN+rVV10's adsorption energies of water and ammonia, with no vibrations, against 6 from thermal desorption off single faces of TiO2 and MgO: 24% off on average (our mark is 25%), and 5 are too large in size; the changes between them are 40% off (mark 50%), and 6 of 6 go the right way. This met our marks.", "r²SCAN+rVV10's surface energies with water, against 7 measured on powders: 62% off on average (our mark is 25%), and 0 are too large in size; the changes between them are 92% off (mark 50%), and 13 of 17 go the right way. This missed our marks.", "The crystals' ionisation energies in HSE06, one-shot or self-consistent, against 9 from photoemission on oxides and GaN: 7% off on average (our mark is 10%), and 3 are too large in size; the changes between them are 71% off (mark 50%), and 24 of 27 go the right way. This missed our marks.", "A search with twice the effort, from another seed, found a lower form, by over 0.02 J/m², in 3 of 34 films with an ending or moved ions that keep their phase. The largest gain was 0.09 J/m², or 8% of their mean surface energy.", "The records give the forms so found, but a film with no such start may have missed as much.", "With hydrogen on the faces, the levels depend on which of several nearly tied arrangements is lowest. In 33 of our first 94 watered films with several forms, those within 0.1 eV of each other differed by over 0.5 eV in the vacuum's step, and by up to 1.9 eV, or 30% of an ionisation energy.", "In PBEsol, Quantum ESPRESSO's energies for each area differ from VASP's by 1.1% on average, in 82 of our bare films.", "On average over the 22 of our bare GaN films that had both, one-shot HSE06 differs from self-consistent HSE06 by 0.2% in the energy for each area, +0.15 eV (+2.4%) in the ionisation energy and -0.00 eV (-0.1%) in the gap."], "doubts": ["Some of these results are doubtful; see the notes after them."], "thickness_at_the_crystal's_density_nm": 1.65, "r²SCAN+rVV10_phase": "Of the 48 bonds that its middle has as cut, it has broken 0, and it has made 0 new. As vectors they lie 0.00 Å from the crystal's. The coordination there is 4.0. So it keeps its phase.", "energies": {"about": "The film's energy over that of its crystal and the gases, for the area of its two faces, so it's their mean. The cell takes up 10 H2O, as free molecules at 0 K.", "surface_energy_J_per_m2": {"r²SCAN+rVV10": -1.761, "r²SCAN": -1.7, "PBEsol": -1.697, "LDA": -2.328, "one-shot HSE06": -1.374}, "the_compound's_usual_phase": "wurtzite (P6₃mc)", "the_film's_energy_over_that_phase's_crystal_and_the_gases_meV_per_cation": {"r²SCAN+rVV10": -302.7, "r²SCAN": -292.2, "PBEsol": -291.6, "LDA": -400.2, "one-shot HSE06": -236.2}, "coverage": "15.13 × (H2O taken up) per nm²", "energy_of_the_change_from_the_bare_film_eV": {"for": "each (H2O taken up)", "r²SCAN+rVV10": -1.591, "r²SCAN": -1.475, "PBEsol": -1.43, "LDA": -1.751, "one-shot HSE06": -1.306, "methods_agree_on_the_sign": "yes"}}, "r²SCAN+rVV10_stress": {"about": "The film's stress beyond its crystal's, as the mean of its two faces. It's positive where a face would shrink, and x is along the cell's first axis.", "surface_stress_N_per_m": {"xx": 2.02, "yy": 0.03, "xy": 0.0}}, "r²SCAN+rVV10_polarisation": {"cations'_mean_shift_against_the_anions_along_x_y_and_the_normal_A": {"in_the_crystal": [0.0, 0.64, 0.0], "in_the_film's_middle": [0.0, 0.64, 0.0]}, "about_that_shift": "The film's is the crystal's, plus the mean change in each middle cation's offset from the centre of the 5 anions that are its nearest in the unstrained crystal.", "that_shift_in_the_middle_along_the_crystal's_as_percent_of_it": 100}, "levels_eV": {"the_top's_vacuum_over_the_bottom's": {"r²SCAN+rVV10": 0.0, "r²SCAN": 0.0, "PBEsol": 0.0, "LDA": 0.0}, "about_the_edges": "Against the vacuum beside each face. The film's own edges are its last filled and first empty levels, wherever in the film they lie. The crystal's edges are those of the bulk, placed by the mean potential at the middle layers' cations, so they leave out surface states and confinement.", "the_film's_own_edges": {"r²SCAN+rVV10": {"top": {"ionisation_energy": 5.64, "electron_affinity": 3.09}, "bottom": {"ionisation_energy": 5.64, "electron_affinity": 3.1}, "gap": 2.55}, "one-shot HSE06": {"top": {"ionisation_energy": 6.2, "electron_affinity": 2.77}, "bottom": {"ionisation_energy": 6.2, "electron_affinity": 2.77}, "gap": 3.43}}, "the_crystal's_edges": {"r²SCAN+rVV10": {"top": {"ionisation_energy": 5.58, "electron_affinity": 3.3}, "bottom": {"ionisation_energy": 5.58, "electron_affinity": 3.3}, "gap": 2.28}, "one-shot HSE06": {"top": {"ionisation_energy": 6.13, "electron_affinity": 2.97}, "bottom": {"ionisation_energy": 6.13, "electron_affinity": 2.97}, "gap": 3.16}}, "change_in_the_crystal's_ionisation_energy_from_the_bare_film_as_the_faces'_mean": {"r²SCAN+rVV10": -0.47, "one-shot HSE06": -0.47, "methods_agree_on_the_sign": "yes"}}, "r²SCAN+rVV10_structure": {"about": "Coordinations are Hoppe's effective ones, with their weighted bond lengths. An anion's charge is Bader's, with its hydrogens'. A face's anions are those down to 1.2 Å under its outer layer of cations.", "space_group_within_0.05_A": "P2_1", "its_cut_leaves_two_like_faces": true, "the_crystal": {"coordination": 4.0, "bond_A": 1.949, "bader_charge_e": 1.62, "anions": ["4 N on 4 cations at 1.95 Å, -1.62 e"]}, "layers_of_cations_from_the_top": {"coordination": [4.0, 4.0, 4.0, 4.0, 4.0, 4.0], "bond_A": [1.913, 1.948, 1.948, 1.948, 1.948, 1.913], "bader_charge_e": [1.73, 1.62, 1.62, 1.62, 1.62, 1.73]}, "each_face's_anions_and_any_foreign_ones_inside": {"top": ["2 N on 4 cations at 1.94 Å, -1.62 e", "1 NH2 on 2 cations at 1.97 Å, -0.50 e", "1 NH4 on 0 cations, +0.79 e", "3 O on 2 cations at 1.86 Å, -1.31 e", "2 OH2 on 0 cations, -0.03 e"], "bottom": ["2 N on 4 cations at 1.94 Å, -1.62 e", "1 NH2 on 2 cations at 1.97 Å, -0.50 e", "1 NH4 on 0 cations, +0.79 e", "3 O on 2 cations at 1.86 Å, -1.31 e", "2 OH2 on 0 cations, -0.02 e"]}, "cell_A": [[6.369, 0.0, 0.0], [0.0, 5.188, 0.0], [0.0, 0.0, 36.5]], "fractional_positions": {"H": "0.4392 0.7678 0.8088; 0.5169 0.2926 0.7957; 0.0707 0.5729 0.7926; 0.8413 0.3999 0.7923; 0.6621 0.0807 0.7776; 0.8503 0.6943 0.7722; 0.3255 0.7439 0.7716; 0.9754 0.4564 0.7519; 0.6154 0.4543 0.7266; 0.3557 0.4421 0.7240; 0.3945 0.9421 0.2760; 0.1348 0.9543 0.2734; 0.7748 0.9563 0.2481; 0.4247 0.2436 0.2284; 0.8999 0.1942 0.2277; 0.0880 0.5804 0.2224; 0.9090 0.8997 0.2077; 0.6796 0.0726 0.2074; 0.2334 0.7921 0.2043; 0.3110 0.2673 0.1912", "O": "0.6237 0.1638 0.8010; 0.3699 0.6408 0.7937; 0.7484 0.9200 0.7378; 0.2502 0.8998 0.7362; 0.0051 0.3627 0.7108; 0.7449 0.8627 0.2892; 0.4999 0.3998 0.2638; 0.0016 0.4200 0.2622; 0.3803 0.1404 0.2063; 0.1265 0.6635 0.1990", "N": "0.9355 0.5299 0.7786; 0.4923 0.3782 0.7123; 0.9994 0.8764 0.6638; 0.5006 0.8810 0.6634; 0.7508 0.3793 0.6384; 0.2494 0.3792 0.6382; 0.2498 0.8794 0.5882; 0.7501 0.8795 0.5881; 0.5001 0.3797 0.5629; 0.9999 0.3793 0.5628; 0.4998 0.8797 0.5126; 0.0001 0.8796 0.5126; 0.7499 0.3796 0.4874; 0.2501 0.3797 0.4874; 0.7500 0.8793 0.4372; 0.2498 0.8797 0.4371; 0.9998 0.3796 0.4119; 0.5001 0.3795 0.4118; 0.5006 0.8792 0.3618; 0.9992 0.8794 0.3616; 0.2494 0.3811 0.3366; 0.7506 0.3765 0.3362; 0.2579 0.8782 0.2876; 0.8147 0.0297 0.2214", "Ga": "0.0009 0.0045 0.7140; 0.4981 0.9978 0.7139; 0.0005 0.5023 0.6642; 0.4998 0.5076 0.6619; 0.2486 0.0027 0.6386; 0.7514 0.0029 0.6385; 0.7507 0.5028 0.5880; 0.2494 0.5027 0.5879; 0.4999 0.0030 0.5630; 0.0001 0.0028 0.5629; 0.4999 0.5031 0.5126; 0.0000 0.5031 0.5125; 0.7499 0.0031 0.4875; 0.2500 0.0031 0.4874; 0.7499 0.5028 0.4371; 0.2500 0.5031 0.4370; 0.5005 0.0028 0.4121; 0.9993 0.0029 0.4120; 0.9986 0.5030 0.3615; 0.5014 0.5028 0.3614; 0.2502 0.0076 0.3381; 0.7495 0.0024 0.3358; 0.2519 0.4979 0.2861; 0.7491 0.5046 0.2860"}}, "notes_on_the_results": {"doubts": ["It lies on another cut of the crystal than the one that breaks the fewest bonds, on which it ended higher or left its phase. Its cut leaves part of a rumpled layer on each face, so each of its layers here joins parts of two. Like films may lie on either cut, and a difference between them can be mainly due to that.", "The bare film that its change counts from lies on another cut of the crystal, so that change includes rearranging the film from one cut to the other.", "Some of its molecules are on no cation, and can turn at little cost, so its levels and the vacuum's step are those of just one of many nearly tied arrangements."]}, "run_times": ["a crystal's r²SCAN+rVV10 relaxation in VASP, with steps from PET-MAD (4 atoms): 391 s on 8 vCPUs (AMD EPYC).", "a search of the faces with the learned potential PET-MAD, 7 runs (24 to 78 atoms): 91 to 801 s each on 16 vCPUs (AMD EPYC, Intel Xeon).", "a film's r²SCAN+rVV10 relaxation in VASP, with steps from PET-MAD, 2 runs (24 atoms): 318 to 389 s each on 16 vCPUs (AMD EPYC).", "a film's r²SCAN+rVV10 relaxation in VASP, with steps from PET-MAD, 12 runs (78 atoms): 705 to 2,399 s each on 32 vCPUs (AMD EPYC, Intel Xeon).", "relaxations with the learned potential PET-MAD, 4 runs (24 to 78 atoms): 16 to 65 s each on 8 vCPUs (AMD EPYC, Intel Xeon).", "a film's single points in VASP, in r²SCAN+rVV10, r²SCAN, PBEsol and the LDA, with Bader's charges by critic2 (78 atoms): 1,293 s on 32 vCPUs (Intel Xeon).", "a film's one-shot HSE06 single point in VASP, after one in r²SCAN+rVV10 (78 atoms): 2,305 s on 32 vCPUs (AMD EPYC).", "a crystal's single points in VASP, in r²SCAN+rVV10, r²SCAN, PBEsol and the LDA, with Bader's charges by critic2, 3 runs (4 to 8 atoms): 149 to 286 s each on 8 vCPUs (AMD EPYC).", "a crystal's one-shot HSE06 single point in VASP, after one in r²SCAN+rVV10 (8 atoms): 245 s on 16 vCPUs (Intel Xeon).", "a crystal's one-shot HSE06 single point in VASP, after one in r²SCAN+rVV10, 2 runs (4 atoms): 320 to 373 s each on 8 vCPUs (AMD EPYC).", "a film's single points in VASP, in r²SCAN+rVV10, r²SCAN, PBEsol and the LDA, with Bader's charges by critic2 (24 atoms): 377 s on 16 vCPUs (Intel Xeon).", "a film's one-shot HSE06 single point in VASP, after one in r²SCAN+rVV10 (24 atoms): 595 s on 16 vCPUs (Intel Xeon).", "a molecule's r²SCAN+rVV10 relaxation in VASP, and its single points in the other functionals (3 atoms): 457 s on 16 vCPUs (AMD EPYC)."]}